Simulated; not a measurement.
{"formula": "RbAuI3", "space_group": "C2/m", "property": "Bader charges", "method": {"name": "r²SCAN+rVV10, with Bader's analysis of the density", "program": "our DFT code", "known_error": "In our tests on over 100 crystals, our DFT code's and VASP's mean charges of an element differed by 0.01 e in the median, and by about 0.3 e at most, in perchlorates, where our DFT code's match a calculation with all the electrons."}, "notes": ["Sites are numbered by element in the order of the structure's list, and are given only where an element's atoms differ by 0.05 e or more.", "A Bader charge is not an oxidation state: in a salt it's usually smaller, and in an alloy it also counts how the atoms share the space.", "Our own script averages the atoms' charges, and gives any maximum of the density on a bond between two like atoms of a non-metal or metalloid to those atoms.", "The values leave out spin–orbit coupling."], "caution": "The crystal's structure or ground state is in some doubt; see the notes after the results.", "values": {"mean_charges_e": {"Rb": 0.85, "Au": 0.06, "I": -0.3}, "charges_of_unlike_sites_e": {"Au1": 0.02, "Au2": 0.1, "I1": -0.35, "I2": -0.28}, "mean_basin_volumes_Å3": {"Rb": 31.1, "Au": 24.1, "I": 47.0}}, "structure": {"cell": {"a": 13.411, "b": 7.923, "c": 8.559, "beta": 119.11}, "sites": [["Rb", "4i", 0.2265, 0, 0.7223], ["Au", "2a", 0, 0, 0], ["Au", "2d", 0, 0.5, 0.5], ["I", "4i", 0.2221, 0, 0.1485], ["I", "8j", 0.0355, 0.2625, 0.3094]], "relaxed_in": "r²SCAN+rVV10", "starting_structure": "a measured one from the Crystallography Open Database"}, "ground_state": {"method": "r²SCAN+rVV10", "program": "our DFT code", "energy_above_hull_meV_per_atom": 0, "magnetic_order": "none"}, "notes_on_the_results": {"notes": ["The remaining notes are on the crystal's structure and ground state.", "In our tests on compounds of Rh, Ir, Pd, Pt or Au with oxygen or a halogen, so narrow a gap in r²SCAN+rVV10 was typically 45 to 65% narrower than HSE06's, which may itself be too wide."]}, "run_times": {"this_property": ["Our DFT code, r²SCAN+rVV10 single point with Bader charges (10 atoms, 100 k-points): 15 s on 16 vCPUs (AMD EPYC)."]}}